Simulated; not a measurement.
{"formula": "Sr7CaIr2O12", "space_group": "R32", "property": "dielectric response", "method": {"name": "PBEsol+U (U = 2.5 eV on Ir) perturbation theory, at 0 K, in its magnetic order and averaged over that order's domains", "program": "dft", "known_error": "In our tests of PBEsol on magnetic insulators, nearly all with a U, the electronic permittivity was typically 17% above the measured one (17 crystals, whose mean errors ran from 5 to 40%), and the static one typically 15% off, mostly too high, and at worst by about 43% (19, many measured at room temperature), but no tested crystal had a moment on a 4d or 5d metal."}, "notes": ["The indices and the reflectance, at normal incidence, hold well below the gap and above the vibrations, and the polarisability is by Clausius and Mossotti's relation. A single permittivity is a mean over directions, and the single index and the reflectance follow from the mean electronic permittivity. The principal indices are listed lowest first, and the birefringence is their spread.", "Tensors have x along a and y in the plane of a and b, and a Born tensor is that of the atom at its site's listed position, with a row for each direction of the field. An element's sites are numbered in the structure's order.", "The listed frequencies are harmonic, at Γ and transverse, with each degenerate set given once. Stability away from Γ wasn't calculated.", "The static permittivity is for a cell that keeps its shape, so it leaves out any part from a piezoelectric strain.", "The remaining notes are on the crystal's structure and ground state.", "The ground state's two gaps alone don't show whether spin–orbit coupling has inverted the bands.", "The magnetic orders were compared without spin–orbit coupling, which is strong on Ir, and can change which is lowest.", "r²SCAN can choose the wrong magnetic order, or give one to a crystal that really has none."], "caution": "Some of these results are doubtful; see the notes after them.", "structure": {"cell": {"a": 9.754, "c": 11.656}, "sites": [["Sr", "3a", 0, 0, 0], ["Sr", "9d", 0.3655, 0, 0], ["Sr", "9e", 0.6366, 0, 0.5], ["Ca", "3b", 0, 0, 0.5], ["Ir", "6c", 0, 0, 0.2536], ["O", "18f", 0.0251, 0.8442, 0.6434], ["O", "18f", 0.0255, 0.1833, 0.152]], "relaxed_in": "r²SCAN", "starting_structure": "a calculated one from the Materials Project"}, "values": {"static_permittivity": 16.3, "electronic_permittivity": 6.38, "ionic_permittivity": 9.87, "refractive_index": 2.53, "principal_refractive_indices": [2.437, 2.569, 2.569], "birefringence": 0.131, "reflectance_below_the_gap": 0.187, "electronic_polarisability_Å3_per_formula_unit": 48.0, "static_permittivity_tensor": [[16.9, 0, 0], [0, 16.9, 0], [0, 0, 14.9]], "electronic_permittivity_tensor": [[6.6, 0, 0], [0, 6.6, 0], [0, 0, 5.94]], "born_charges_e": [{"site": "Sr1", "mean": 2.49, "tensor": [[1.67, 0, 0], [0, 1.67, 0], [0, 0, 4.15]]}, {"site": "Sr2", "mean": 2.65, "tensor": [[2.51, 0, 0], [0, 3.03, 0.53], [0, 0.41, 2.4]]}, {"site": "Sr3", "mean": 2.64, "tensor": [[2.62, 0, 0], [0, 2.93, 0.51], [0, 0.41, 2.38]]}, {"site": "Ca", "mean": 2.32, "tensor": [[1.53, 0, 0], [0, 1.53, 0], [0, 0, 3.92]]}, {"site": "Ir", "mean": 2.74, "tensor": [[2.81, 0.13, 0], [-0.13, 2.81, 0], [0, 0, 2.59]]}, {"site": "O1", "mean": -2.16, "tensor": [[-1.93, 0.46, 0.5], [0.5, -2.29, -0.67], [0.43, -0.62, -2.27]]}, {"site": "O2", "mean": -2.2, "tensor": [[-1.81, 0.41, -0.35], [0.34, -2.46, 0.73], [-0.3, 0.62, -2.33]]}], "infrared_active_frequencies_cm-1": [96, 112, 114, 116, 121, 124, 132, 139, 153, 161, 176, 181, 187, 212, 223, 244, 252, 277, 286, 301, 327, 333, 355, 374, 380, 397, 408, 462, 463, 492, 514, 532, 558], "permittivity_that_each_adds": [0.4, 0.26, 0.1, 0.01, 0.28, 0.01, 0.6, 2.28, 0.27, 0.05, 1.58, 0.02, 0.0, 0.0, 0.27, 0.01, 0.01, 0.3, 0.13, 0.39, 0.17, 0.04, 0.04, 0.41, 0.0, 0.57, 0.09, 0.37, 0.76, 0.07, 0.24, 0.12, 0.01], "other_optical_frequencies_cm-1": [112, 145, 165, 216, 296, 423, 460, 507, 596], "highest_polar_longitudinal_frequency_cm-1": 569}, "ground_state": {"method": "r²SCAN", "program": "dft", "energy_above_hull_meV_per_atom": 2, "magnetic_order": "ferromagnetic"}, "notes_on_the_results": {"notes": ["In r²SCAN the gap is under 0.3 eV, so the crystal was relaxed again in PBEsol+U, with a U of 2.5 eV on Ir. These results are for that crystal, and the structure that is given is the one from which it began. The new cell is 2.1% smaller, and its gap on the k-mesh is 0.30 eV.", "The k-mesh may be coarse for the vibrations. It wasn't refined further, since a small error in their forces would change the static permittivity by under 4%.", "The least direct gap is only 0.35 eV in PBEsol+U, whose gaps are usually too narrow, so the electronic permittivity and the figures that grow with it may be too large. In our tests r²SCAN's ε∞ was 7% above measurement in GaAs, but 29% in Cu₂O, whose band edge has d states.", "Of the 9.87 that the ions add to the mean permittivity, 2.28 comes from the vibration at 139 cm⁻¹ (kinetic energy 52% Sr and 36% Ir) and 1.58 from that at 176 cm⁻¹ (82% Sr). The lowest vibration that adds 0.1 or more is at 96 cm⁻¹ (76% Sr and 12% O), and adds 0.40. The polar vibrations' mean frequency, weighted by what each adds and taken over inverse squares, is 170 cm⁻¹.", "The lowest optical vibration's kinetic energy is 76% Sr and 12% O, and the highest one's 100% O.", "Spin–orbit coupling may invert the bands, and these values, which leave it out, could then be far off.", "With so narrow a gap the electronic permittivity can be far off.", "A separate calculation in HSE06, on the structure that is given, gave a mean electronic permittivity of 4.18. HSE06 was usually the nearer to measurement in our tests on magnets, so this record's electronic permittivity and indices may be too high by more than its known error says. But with so narrow a gap HSE06's can be far off too.", "The remaining notes are on the crystal's structure and ground state.", "A distortion to a lower symmetry strains the crystal by up to 0.8% and shifts atoms by up to 0.04 Å, which is averaged out in the structure that is given.", "Without a U, the gap in r²SCAN of a compound with moments on an open d shell can be several times too narrow."]}, "run_times": {"this_property": ["PBEsol+U single point, 9 runs (22 atoms, spin-polarised): from 9 s (16 k-points, light settings) to 29 s (32 k-points) on 4 vCPUs, summing to 2.4 min.", "PBEsol+U single point (22 atoms, 128 k-points, spin-polarised): 48 s on 16 vCPUs (AMD EPYC).", "PBEsol+U search for the lowest filling of the orbitals, 2 runs (22 atoms, 12 k-points, spin-polarised, light settings): 13 to 83 s each on 4 vCPUs (AMD EPYC).", "PBEsol+U relaxation, 2 runs (22 atoms, spin-polarised): 22 s (128 k-points, 2 steps) and 78 s (54 k-points, 8 steps) on 16 vCPUs.", "PBEsol+U single point with band energies, 2 runs (22 atoms, 128 k-points, spin-polarised): 29 s (bands at 16 k-points) and 2.1 min (bands at 129 k-points) on 16 vCPUs.", "PBEsol+U DFPT Γ-point phonons, permittivity and Born charges with their ground state (22 atoms, 128 k-points, further k-points of its own for the field's response, spin-polarised): 7.4 min on 16 vCPUs (AMD EPYC).", "Together these used 3.6 vCPU-hours."]}}